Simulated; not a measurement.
{"series": "Ions by the loss of X from GeMeX, in the gas", "what_changes": "the ligand X", "about": "These values are gathered from the members' own records, and the series may have further members that aren't given here. A pair of members is compared in the methods that have both. The methods disagree on it if two put it in opposite orders, each by more than any stated margin, and it's otherwise too close to tell if one is within that margin. Signs are counted likewise. A percentage is null where the mean size is within the margin. Agreement between methods doesn't show that they're right.", "quantities": [{"quantity": "the threshold at 0 K of dissociative attachment, with the electron on what is lost, in eV", "methods_and_checks": ["A threshold is the least energy that an electron has to bring for the parts at rest, with no barrier or resonance calculated, and a negative one means that the step gives out energy. Single points in PySCF, in a triple-zeta basis with diffuse functions (quadruple zeta for CCSD(T)), on ωB97X-D3(BJ) structures, with a shared spin–orbit shift and, unless the value is vertical, zero-point energy. A member may never have been made. Each ion has the lowest form that any start reached. Other isomers weren't searched for, and may lie lower. Thresholds of attachment aren't checked against measurements."], "members": [{"member": "e⁻ + GeHMe → GeMe + H⁻ (X = H)", "ωB97M-V": 2.12, "PBE0-D3(BJ)": 2.2, "r²SCAN-D4": 2.14, "B2GP-PLYP-D3(BJ)": 2.31, "CCSD(T)": 2.19}, {"member": "e⁻ + GeMe2 → GeMe + CH3⁻ (X = Me)", "note": "GeMe2 keeps 1 imaginary mode, of up to 65i cm⁻¹, which pushing the atoms that way didn't remove.", "ωB97M-V": 2.68, "PBE0-D3(BJ)": 2.74, "r²SCAN-D4": 2.66, "B2GP-PLYP-D3(BJ)": 2.73, "CCSD(T)": 2.68}, {"member": "e⁻ + GeMeEt → GeMe + C2H5⁻ (X = Et)", "ωB97M-V": 2.79, "PBE0-D3(BJ)": 2.87, "r²SCAN-D4": 2.78, "B2GP-PLYP-D3(BJ)": 2.88, "CCSD(T)": 2.82}, {"member": "e⁻ + GeMe(CF3) → GeMe + CF3⁻ (X = CF3, trifluoromethyl)", "ωB97M-V": 1.02, "PBE0-D3(BJ)": 1.15, "r²SCAN-D4": 1.1, "B2GP-PLYP-D3(BJ)": 1.1, "CCSD(T)": 1.06}, {"member": "e⁻ + GeMe(vinyl) → GeMe + C2H3⁻ (X = vinyl, vinyl)", "ωB97M-V": 2.48, "PBE0-D3(BJ)": 2.6, "r²SCAN-D4": 2.53, "B2GP-PLYP-D3(BJ)": 2.63, "CCSD(T)": 2.54}, {"member": "e⁻ + GeMe(SiH3) → GeMe + SiH3⁻ (X = SiH3, silyl)", "ωB97M-V": 0.95, "PBE0-D3(BJ)": 1.05, "r²SCAN-D4": 0.99, "B2GP-PLYP-D3(BJ)": 1.15, "CCSD(T)": 1.02}, {"member": "e⁻ + GeMeF → GeMe + F⁻ (X = F)", "ωB97M-V": 2.12, "PBE0-D3(BJ)": 2.09, "r²SCAN-D4": 2.15, "B2GP-PLYP-D3(BJ)": 2.08, "CCSD(T)": 2.12}, {"member": "e⁻ + GeMeCl → GeMe + Cl⁻ (X = Cl)", "ωB97M-V": 0.59, "PBE0-D3(BJ)": 0.64, "r²SCAN-D4": 0.62, "B2GP-PLYP-D3(BJ)": 0.63, "CCSD(T)": 0.6}, {"member": "e⁻ + GeMeBr → GeMe + Br⁻ (X = Br)", "ωB97M-V": 0.27, "PBE0-D3(BJ)": 0.34, "r²SCAN-D4": 0.32, "B2GP-PLYP-D3(BJ)": 0.34, "CCSD(T)": 0.27}, {"member": "e⁻ + GeMeI → GeMe + I⁻ (X = I)", "ωB97M-V": -0.13, "PBE0-D3(BJ)": -0.02, "r²SCAN-D4": -0.06, "B2GP-PLYP-D3(BJ)": 0.01, "CCSD(T)": -0.11}, {"member": "e⁻ + GeMe(NH2) → GeMe + NH2⁻ (X = NH2, amido)", "ωB97M-V": 3.09, "PBE0-D3(BJ)": 3.15, "r²SCAN-D4": 3.12, "B2GP-PLYP-D3(BJ)": 3.13, "CCSD(T)": 3.08}, {"member": "e⁻ + GeMe(NMe2) → GeMe + NMe2⁻ (X = NMe2, dimethylamido)", "ωB97M-V": 2.77, "PBE0-D3(BJ)": 2.78, "r²SCAN-D4": 2.73, "B2GP-PLYP-D3(BJ)": 2.89, "CCSD(T)": 2.88}, {"member": "e⁻ + GeMe(OH) → GeMe + OH⁻ (X = OH, hydroxo)", "ωB97M-V": 2.67, "PBE0-D3(BJ)": 2.69, "r²SCAN-D4": 2.71, "B2GP-PLYP-D3(BJ)": 2.67, "CCSD(T)": 2.66}, {"member": "e⁻ + GeMe(OMe) → GeMe + OCH3⁻ (X = OMe, methoxo)", "ωB97M-V": 2.35, "PBE0-D3(BJ)": 2.31, "r²SCAN-D4": 2.32, "B2GP-PLYP-D3(BJ)": 2.42, "CCSD(T)": 2.4}], "agreement": {"margin": 0.05, "all methods": {"on_each_member's_sign": {"agree": 13, "disagree": 0, "too_close_to_tell": 1}, "on_each_pair's_order": {"agree": 84, "disagree": 1, "too_close_to_tell": 6}}, "PBE0-D3(BJ) against ωB97M-V": {"on_each_member's_sign": {"agree": 13, "disagree": 0, "too_close_to_tell": 1}, "on_each_pair's_order": {"agree": 87, "disagree": 0, "too_close_to_tell": 4}, "mean_difference": 0.0586, "mean_absolute_difference_as_percent_of_the_mean_size": 3.7, "mean_absolute_difference_in_changes_between_members_as_percent_of_their_mean_size": 5.0}, "r²SCAN-D4 against ωB97M-V": {"on_each_member's_sign": {"agree": 14, "disagree": 0}, "on_each_pair's_order": {"agree": 87, "disagree": 0, "too_close_to_tell": 4}, "mean_difference": 0.0243, "mean_absolute_difference_as_percent_of_the_mean_size": 2.1, "mean_absolute_difference_in_changes_between_members_as_percent_of_their_mean_size": 3.5}, "B2GP-PLYP-D3(BJ) against ωB97M-V": {"on_each_member's_sign": {"agree": 13, "disagree": 0, "too_close_to_tell": 1}, "on_each_pair's_order": {"agree": 86, "disagree": 0, "too_close_to_tell": 5}, "mean_difference": 0.0857, "mean_absolute_difference_as_percent_of_the_mean_size": 4.9, "mean_absolute_difference_in_changes_between_members_as_percent_of_their_mean_size": 6.6}, "CCSD(T) against ωB97M-V": {"on_each_member's_sign": {"agree": 14, "disagree": 0}, "on_each_pair's_order": {"agree": 87, "disagree": 0, "too_close_to_tell": 4}, "mean_difference": 0.0314, "mean_absolute_difference_as_percent_of_the_mean_size": 1.8, "mean_absolute_difference_in_changes_between_members_as_percent_of_their_mean_size": 3.5}}}, {"quantity": "the threshold at 0 K of dissociative ionisation, in eV", "methods_and_checks": ["A threshold is the least energy that an electron has to bring for the parts at rest, with no barrier or resonance calculated, and a negative one means that the step gives out energy. Single points in PySCF, in a triple-zeta basis with diffuse functions (quadruple zeta for CCSD(T)), on ωB97X-D3(BJ) structures, with a shared spin–orbit shift and, unless the value is vertical, zero-point energy. A member may never have been made. Each ion has the lowest form that any start reached. Other isomers weren't searched for, and may lie lower. The check that follows covers only the members that are marked as within it. On 16 measured thresholds of dissociative ionisation (of halomethanes, three hydrides and three carbonyls), ωB97M-V is off by a mean of 0.25 eV (2.1%), which passes the limit of 3% that was set beforehand, as do its trends."], "members": [{"member": "e⁻ + GeHMe → GeMe⁺ + H + 2 e⁻ (X = H)", "ωB97M-V": 9.78, "PBE0-D3(BJ)": 9.8, "r²SCAN-D4": 9.94, "B2GP-PLYP-D3(BJ)": 9.77, "CCSD(T)": 9.92}, {"member": "e⁻ + GeMe2 → GeMe⁺ + CH3 + 2 e⁻ (X = Me)", "note": "GeMe2 keeps 1 imaginary mode, of up to 65i cm⁻¹, which pushing the atoms that way didn't remove.", "ωB97M-V": 9.63, "PBE0-D3(BJ)": 9.68, "r²SCAN-D4": 9.65, "B2GP-PLYP-D3(BJ)": 9.64, "CCSD(T)": 9.74}, {"member": "e⁻ + GeMeEt → GeMe⁺ + C2H5 + 2 e⁻ (X = Et)", "ωB97M-V": 9.44, "PBE0-D3(BJ)": 9.49, "r²SCAN-D4": 9.46, "B2GP-PLYP-D3(BJ)": 9.5, "CCSD(T)": 9.6}, {"member": "e⁻ + GeMe(CF3) → GeMe⁺ + CF3 + 2 e⁻ (X = CF3, trifluoromethyl)", "ωB97M-V": 9.75, "PBE0-D3(BJ)": 9.67, "r²SCAN-D4": 9.73, "B2GP-PLYP-D3(BJ)": 9.71, "CCSD(T)": 9.84}, {"member": "e⁻ + GeMe(vinyl) → GeMe⁺ + C2H3 + 2 e⁻ (X = vinyl, vinyl)", "ωB97M-V": 10.08, "PBE0-D3(BJ)": 10.14, "r²SCAN-D4": 10.11, "B2GP-PLYP-D3(BJ)": 10.18, "CCSD(T)": 10.22}, {"member": "e⁻ + GeMe(SiH3) → GeMe⁺ + SiH3 + 2 e⁻ (X = SiH3, silyl)", "ωB97M-V": 9.3, "PBE0-D3(BJ)": 9.38, "r²SCAN-D4": 9.39, "B2GP-PLYP-D3(BJ)": 9.35, "CCSD(T)": 9.4}, {"member": "e⁻ + GeMeF → GeMe⁺ + F + 2 e⁻ (X = F)", "ωB97M-V": 12.35, "PBE0-D3(BJ)": 12.33, "r²SCAN-D4": 12.56, "B2GP-PLYP-D3(BJ)": 12.39, "CCSD(T)": 12.47}, {"member": "e⁻ + GeMeCl → GeMe⁺ + Cl + 2 e⁻ (X = Cl)", "ωB97M-V": 11.07, "PBE0-D3(BJ)": 11.17, "r²SCAN-D4": 11.31, "B2GP-PLYP-D3(BJ)": 11.09, "CCSD(T)": 11.13}, {"member": "e⁻ + GeMeBr → GeMe⁺ + Br + 2 e⁻ (X = Br)", "ωB97M-V": 10.4, "PBE0-D3(BJ)": 10.62, "r²SCAN-D4": 10.76, "B2GP-PLYP-D3(BJ)": 10.53, "CCSD(T)": 10.54}, {"member": "e⁻ + GeMeI → GeMe⁺ + I + 2 e⁻ (X = I)", "ωB97M-V": 9.69, "PBE0-D3(BJ)": 9.97, "r²SCAN-D4": 10.06, "B2GP-PLYP-D3(BJ)": 9.88, "CCSD(T)": 9.83}, {"member": "e⁻ + GeMe(NH2) → GeMe⁺ + NH2 + 2 e⁻ (X = NH2, amido)", "ωB97M-V": 10.66, "PBE0-D3(BJ)": 10.7, "r²SCAN-D4": 10.77, "B2GP-PLYP-D3(BJ)": 10.73, "CCSD(T)": 10.81}, {"member": "e⁻ + GeMe(NMe2) → GeMe⁺ + NMe2 + 2 e⁻ (X = NMe2, dimethylamido)", "ωB97M-V": 10.14, "PBE0-D3(BJ)": 10.19, "r²SCAN-D4": 10.25, "B2GP-PLYP-D3(BJ)": 10.31, "CCSD(T)": 10.4}, {"member": "e⁻ + GeMe(OH) → GeMe⁺ + OH + 2 e⁻ (X = OH, hydroxo)", "ωB97M-V": 11.27, "PBE0-D3(BJ)": 11.29, "r²SCAN-D4": 11.45, "B2GP-PLYP-D3(BJ)": 11.36, "CCSD(T)": 11.44}, {"member": "e⁻ + GeMe(OMe) → GeMe⁺ + OCH3 + 2 e⁻ (X = OMe, methoxo)", "ωB97M-V": 10.71, "PBE0-D3(BJ)": 10.7, "r²SCAN-D4": 10.83, "B2GP-PLYP-D3(BJ)": 10.87, "CCSD(T)": 10.95}], "agreement": {"margin": 0.05, "all methods": {"on_each_member's_sign": {"agree": 14, "disagree": 0}, "on_each_pair's_order": {"agree": 83, "disagree": 2, "too_close_to_tell": 6}}, "PBE0-D3(BJ) against ωB97M-V": {"on_each_member's_sign": {"agree": 14, "disagree": 0}, "on_each_pair's_order": {"agree": 85, "disagree": 2, "too_close_to_tell": 4}, "mean_difference": 0.0614, "mean_absolute_difference_as_percent_of_the_mean_size": 0.7, "mean_absolute_difference_in_changes_between_members_as_percent_of_their_mean_size": 10.4}, "r²SCAN-D4 against ωB97M-V": {"on_each_member's_sign": {"agree": 14, "disagree": 0}, "on_each_pair's_order": {"agree": 85, "disagree": 2, "too_close_to_tell": 4}, "mean_difference": 0.143, "mean_absolute_difference_as_percent_of_the_mean_size": 1.4, "mean_absolute_difference_in_changes_between_members_as_percent_of_their_mean_size": 14.7}, "B2GP-PLYP-D3(BJ) against ωB97M-V": {"on_each_member's_sign": {"agree": 14, "disagree": 0}, "on_each_pair's_order": {"agree": 87, "disagree": 2, "too_close_to_tell": 2}, "mean_difference": 0.0743, "mean_absolute_difference_as_percent_of_the_mean_size": 0.8, "mean_absolute_difference_in_changes_between_members_as_percent_of_their_mean_size": 8.7}, "CCSD(T) against ωB97M-V": {"on_each_member's_sign": {"agree": 14, "disagree": 0}, "on_each_pair's_order": {"agree": 88, "disagree": 0, "too_close_to_tell": 3}, "mean_difference": 0.144, "mean_absolute_difference_as_percent_of_the_mean_size": 1.4, "mean_absolute_difference_in_changes_between_members_as_percent_of_their_mean_size": 6.2}}}, {"quantity": "the threshold at 0 K of dissociative attachment, with the electron on what remains, in eV", "methods_and_checks": ["A threshold is the least energy that an electron has to bring for the parts at rest, with no barrier or resonance calculated, and a negative one means that the step gives out energy. Single points in PySCF, in a triple-zeta basis with diffuse functions (quadruple zeta for CCSD(T)), on ωB97X-D3(BJ) structures, with a shared spin–orbit shift and, unless the value is vertical, zero-point energy. A member may never have been made. Each ion has the lowest form that any start reached. Other isomers weren't searched for, and may lie lower. Thresholds of attachment aren't checked against measurements."], "members": [{"member": "e⁻ + GeHMe → GeMe⁻ + H (X = H)", "ωB97M-V": 2.17, "PBE0-D3(BJ)": 1.94, "r²SCAN-D4": 1.86, "B2GP-PLYP-D3(BJ)": 2.07, "CCSD(T)": 2.09}, {"member": "e⁻ + GeMe2 → GeMe⁻ + CH3 (X = Me)", "note": "GeMe2 keeps 1 imaginary mode, of up to 65i cm⁻¹, which pushing the atoms that way didn't remove.", "ωB97M-V": 2.02, "PBE0-D3(BJ)": 1.82, "r²SCAN-D4": 1.56, "B2GP-PLYP-D3(BJ)": 1.94, "CCSD(T)": 1.91}, {"member": "e⁻ + GeMeEt → GeMe⁻ + C2H5 (X = Et)", "ωB97M-V": 1.84, "PBE0-D3(BJ)": 1.63, "r²SCAN-D4": 1.37, "B2GP-PLYP-D3(BJ)": 1.8, "CCSD(T)": 1.77}, {"member": "e⁻ + GeMe(CF3) → GeMe⁻ + CF3 (X = CF3, trifluoromethyl)", "ωB97M-V": 2.14, "PBE0-D3(BJ)": 1.8, "r²SCAN-D4": 1.64, "B2GP-PLYP-D3(BJ)": 2.01, "CCSD(T)": 2.0}, {"member": "e⁻ + GeMe(vinyl) → GeMe⁻ + C2H3 (X = vinyl, vinyl)", "ωB97M-V": 2.47, "PBE0-D3(BJ)": 2.27, "r²SCAN-D4": 2.03, "B2GP-PLYP-D3(BJ)": 2.48, "CCSD(T)": 2.38}, {"member": "e⁻ + GeMe(SiH3) → GeMe⁻ + SiH3 (X = SiH3, silyl)", "ωB97M-V": 1.69, "PBE0-D3(BJ)": 1.52, "r²SCAN-D4": 1.3, "B2GP-PLYP-D3(BJ)": 1.65, "CCSD(T)": 1.57}, {"member": "e⁻ + GeMeF → GeMe⁻ + F (X = F)", "ωB97M-V": 4.74, "PBE0-D3(BJ)": 4.46, "r²SCAN-D4": 4.47, "B2GP-PLYP-D3(BJ)": 4.69, "CCSD(T)": 4.63}, {"member": "e⁻ + GeMeCl → GeMe⁻ + Cl (X = Cl)", "ωB97M-V": 3.46, "PBE0-D3(BJ)": 3.31, "r²SCAN-D4": 3.23, "B2GP-PLYP-D3(BJ)": 3.39, "CCSD(T)": 3.3}, {"member": "e⁻ + GeMeBr → GeMe⁻ + Br (X = Br)", "ωB97M-V": 2.79, "PBE0-D3(BJ)": 2.75, "r²SCAN-D4": 2.68, "B2GP-PLYP-D3(BJ)": 2.83, "CCSD(T)": 2.7}, {"member": "e⁻ + GeMeI → GeMe⁻ + I (X = I)", "ωB97M-V": 2.08, "PBE0-D3(BJ)": 2.1, "r²SCAN-D4": 1.98, "B2GP-PLYP-D3(BJ)": 2.18, "CCSD(T)": 2.0}, {"member": "e⁻ + GeMe(NH2) → GeMe⁻ + NH2 (X = NH2, amido)", "ωB97M-V": 3.05, "PBE0-D3(BJ)": 2.84, "r²SCAN-D4": 2.69, "B2GP-PLYP-D3(BJ)": 3.03, "CCSD(T)": 2.97}, {"member": "e⁻ + GeMe(NMe2) → GeMe⁻ + NMe2 (X = NMe2, dimethylamido)", "ωB97M-V": 2.53, "PBE0-D3(BJ)": 2.33, "r²SCAN-D4": 2.17, "B2GP-PLYP-D3(BJ)": 2.61, "CCSD(T)": 2.57}, {"member": "e⁻ + GeMe(OH) → GeMe⁻ + OH (X = OH, hydroxo)", "ωB97M-V": 3.67, "PBE0-D3(BJ)": 3.42, "r²SCAN-D4": 3.36, "B2GP-PLYP-D3(BJ)": 3.66, "CCSD(T)": 3.61}, {"member": "e⁻ + GeMe(OMe) → GeMe⁻ + OCH3 (X = OMe, methoxo)", "ωB97M-V": 3.1, "PBE0-D3(BJ)": 2.83, "r²SCAN-D4": 2.74, "B2GP-PLYP-D3(BJ)": 3.17, "CCSD(T)": 3.12}], "agreement": {"margin": 0.05, "all methods": {"on_each_member's_sign": {"agree": 14, "disagree": 0}, "on_each_pair's_order": {"agree": 84, "disagree": 2, "too_close_to_tell": 5}}, "PBE0-D3(BJ) against ωB97M-V": {"on_each_member's_sign": {"agree": 14, "disagree": 0}, "on_each_pair's_order": {"agree": 86, "disagree": 2, "too_close_to_tell": 3}, "mean_difference": -0.195, "mean_absolute_difference_as_percent_of_the_mean_size": 7.3, "mean_absolute_difference_in_changes_between_members_as_percent_of_their_mean_size": 10.6}, "r²SCAN-D4 against ωB97M-V": {"on_each_member's_sign": {"agree": 14, "disagree": 0}, "on_each_pair's_order": {"agree": 85, "disagree": 2, "too_close_to_tell": 4}, "mean_difference": -0.334, "mean_absolute_difference_as_percent_of_the_mean_size": 12.4, "mean_absolute_difference_in_changes_between_members_as_percent_of_their_mean_size": 15.0}, "B2GP-PLYP-D3(BJ) against ωB97M-V": {"on_each_member's_sign": {"agree": 14, "disagree": 0}, "on_each_pair's_order": {"agree": 87, "disagree": 2, "too_close_to_tell": 2}, "mean_difference": -0.0171, "mean_absolute_difference_as_percent_of_the_mean_size": 2.2, "mean_absolute_difference_in_changes_between_members_as_percent_of_their_mean_size": 8.7}, "CCSD(T) against ωB97M-V": {"on_each_member's_sign": {"agree": 14, "disagree": 0}, "on_each_pair's_order": {"agree": 88, "disagree": 0, "too_close_to_tell": 3}, "mean_difference": -0.0807, "mean_absolute_difference_as_percent_of_the_mean_size": 3.3, "mean_absolute_difference_in_changes_between_members_as_percent_of_their_mean_size": 6.2}}}]}